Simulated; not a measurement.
{"formula": "FeAsSe", "space_group": "Pmn2_1", "property": "altermagnetism and spin splitting", "method": {"name": "r²SCAN", "program": "The DFT code and BoltzTraP2 26.3.1", "known_error": "Its classing of a given order agreed with a second analysis for all 137 antiferromagnets in our tests, and r²SCAN overstated the largest splitting by 40% in the one metal that we set against photoemission (Yang et al., arXiv:2405.12575)."}, "notes": ["The remaining notes are on the crystal's structure and ground state.", "r²SCAN can give a metal moments that are too large, or that the real one lacks, and can choose the wrong order."], "structure": {"cell": {"a": 3.348, "b": 5.88, "c": 4.956}, "sites": [["Fe", "2a", 0, 0.2501, 0], ["As", "2a", 0, 0.6103, 0.2014], ["Se", "2a", 0, 0.8791, 0.8116]], "relaxed_in": "r²SCAN", "starting_structure": "a calculated one from the Open Quantum Materials Database"}, "values": {"is_altermagnet": true, "largest_spin_moment_within_a_sphere_μB": 1.16, "wave_type": "d", "mean_splitting_in_the_top_1_eV_of_filled_states_eV": 0.074, "mean_splitting_in_the_bottom_1_eV_of_empty_states_eV": 0.078, "largest_splitting_in_those_filled_states_eV": 0.446, "largest_spin_polarisation_of_a_current_percent": 8, "is_clearly_below_other_sorts_of_order": null, "best_other_order_less_best_altermagnet_meV_per_magnetic_atom": 4.9}, "ground_state": {"method": "r²SCAN", "program": "dft", "energy_above_hull_meV_per_atom": 50, "magnetic_order": "antiferromagnetic"}, "notes_on_the_results": {"notes": ["In the calculated order, spins are parallel out to 3.35 Å, and opposed in all of the Fe–Fe pairs at 4.19 Å and in none at 4.96 Å. The real crystal's pattern can be another.", "It is an altermagnet, of d-wave type. No translation or inversion takes one spin's atoms to the other's, but a twofold screw rotation does. So the two spins' bands are split, with a sign that changes across two surfaces through Γ. Of the orders that were searched, the best that isn't an altermagnet lies 4.9 meV per Fe higher. An order that alternates from cell to cell is no altermagnet. For each of the 7 distinct ways to double the cell, the one that is most like this order was also run, with no atom moved from this order's own relaxed structure. The lowest of those, which alternates across the (010) planes, lies 5.4 meV per Fe higher. The energy that is given for the best other order counts the lowest of the doubled cells too.", "The splittings leave out spin–orbit coupling, and are between each band and the same band of the other spin at its k-point. A mean splitting is over a mesh of 1,009 k-points that is skewed to keep off the planes where symmetry allows no splitting. The largest splitting found in the top 1 eV of the filled states is 0.45 eV, between −0.78 and −0.33 eV from the Fermi level, at a point near k = (0.13, 0.27, 0.28). Bands are paired in order of energy, which understates a splitting where they cross. By BoltzTraP2, at 300 K and with one relaxation time for both spins, a current is polarised by up to 8%, one way roughly along [0 1 2] and the other way roughly along [0 1 −2]. Here k is in the reciprocal axes of the conventional cell."]}, "run_times": {"this_property": ["r²SCAN single point with band energies (6 atoms, 840 k-points, bands at 504 k-points, spin-polarised): 46 s on 16 vCPUs (Intel Xeon).", "BoltzTraP2, band interpolation and Boltzmann transport for one spin (6 atoms, 4 bands, 2,058 irreducible k-points): 27 s on 16 vCPUs (Intel Xeon).", "r²SCAN single point, 2 runs (spin-polarised): 56 s (6 atoms, 384 k-points) and 1.8 min (12 atoms, 192 k-points) on 4 vCPUs (Intel Xeon).", "r²SCAN single point, 6 runs (12 atoms, 192 k-points, spin-polarised): 9 to 30 s each on 16 vCPUs, summing to 2.0 min.", "Together these used 63 vCPU-minutes."]}}